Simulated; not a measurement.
{"formula": "Mg2MnPd4Sb", "space_group": "R-3m", "property": "Mössbauer parameters", "of": {"nucleus": "121Sb"}, "method": {"name": "r²SCAN", "program": "dft", "known_error": "In our tests its isomer shifts missed 16 measured ones by 0.5 mm/s on average, and its quadrupole couplings missed 83 measured ones of various elements, three of them Sb's, by 10% in the median."}, "notes": ["The parameters are for atoms at rest. Velocities are for the γ ray of 37.13 keV. The coupling is eQVzz, for the ground level's tabulated quadrupole moment Q of −543 mb (Stone, IAEA, INDC(NDS)-0833, 2021).", "The hyperfine field rests on the calculated magnetic order, leaves out its orbital and dipolar parts, and isn't given as a value. At Sb in Pd₂MnSb it was 15% too large (Phys. Rev. C 13, OSTI 7362589).", "The isomer shift is against InSb, from the density at the nucleus by a straight line that is fitted to the measured shifts of 16 sites. In our tests that line put InSb itself at +0.47 mm/s, and not at zero. How well it ranks similar crystals hasn't been tested.", "Spin–orbit coupling is left out, which can move the gradients at and beside Sb. In our tests it moved some heavy elements' by next to nothing, and Bi's in Bi₂Se₃ by over half.", "The gradients are those of the magnetic state, whose order, uneven filling of the orbitals or slight distortion can give a site a gradient or an asymmetry that the structure's symmetry forbids.", "The remaining notes are on the crystal's structure and ground state.", "r²SCAN can give a metal moments that are too large, or that the real one lacks, and can choose the wrong order."], "structure": {"cell": {"a": 4.497, "c": 22.213}, "sites": [["Mg", "6c", 0, 0, 0.2531], ["Mn", "3a", 0, 0, 0], ["Pd", "6c", 0, 0, 0.1226], ["Pd", "6c", 0, 0, 0.3735], ["Sb", "3b", 0, 0, 0.5]], "relaxed_in": "r²SCAN", "starting_structure": "a calculated one from the Alexandria database"}, "values": {"sites": {"Sb": {"isomer_shift_mm_per_s": 1.86, "quadrupole_coupling_mm_per_s": -0.68, "Vzz_1e21_V_per_m2": 1.56, "asymmetry": 0, "Vzz_axis": "along c (towards a neighbouring Pd)", "contact_hyperfine_field_T": null}}}, "ground_state": {"method": "r²SCAN", "program": "dft", "energy_above_hull_meV_per_atom": 35, "magnetic_order": "antiferromagnetic"}, "notes_on_the_results": {"notes": ["At Sb the calculation gives a contact hyperfine field of zero.", "By Löwdin's projections, Sb's valence shell holds 1.63 s and 3.88 p electrons, of which the p orbital along the axis of Vzz holds 1.29 electrons, and the two across it 1.30 each on average. These counts move charge from anions to cations, so they compare only between sites with like neighbours, and to about 0.03 electron. In our tests an imbalance of under 0.2 electron followed the gradient poorly. In a few test crystals an s electron was worth about −19 mm/s of shift, and a p electron +1."]}, "run_times": {"this_property": ["r²SCAN single point with electric field gradients, 2 runs (16 atoms, spin-polarised): 23 s (432 k-points) and 26 s (784 k-points) on 16 vCPUs (AMD EPYC).", "r²SCAN single point (16 atoms, 432 k-points, spin-polarised): 26 s on 16 vCPUs (AMD EPYC).", "Together these used 20 vCPU-minutes."]}}